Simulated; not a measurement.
{"material": "amorphous Ge₂Nb₂O₉ on monolayer WSe₂", "family": "amorphous insulators on monolayer channels", "design": {"channel": "WSe2", "host": "Ge", "guest": "Nb", "share": 0.5, "nitrogen": 0}, "what": "one periodic stack of amorphous Ge₂Nb₂O₉ and monolayer WSe₂, with two interfaces", "formula": "Nb20W12Ge20H8O94Se24", "method": "A stack is periodic, with one perfect trigonal prismatic sheet of 12 formula units between the two faces of a film of the insulator. The film was melted and quenched alone by the learned potential PET-MAD, with every mass set to 25 u, and four hydrogens on each face, which extra anions balance (two H₂O in an oxide). Restraints kept it within 21 Å, the anions apart, and each hydrogen on an anion near its face. That potential, with D3's dispersion, laid the sheet on the film and set the stack's height. Then r²SCAN+rVV10 relaxed its atoms for up to about eight steps at Γ, and r²SCAN at one other k-point lined up the sheet and the film's middle by the potentials at their atoms. The insulator's edges are medians over 6 cells of the glass alone, which PET-MAD quenched and r²SCAN relaxed. They are from PBE0 with 1/ε∞ of exact exchange, in one snapshot of PET-MAD's zero-point and 300 K vibrations. The sheet is cut from the 2H crystal, as r²SCAN+rVV10 relaxes that. Its edges are the free sheet's in HSE06, each moved as spin–orbit coupling moves r²SCAN's. The code is our DFT code, but for the crystal, the spin–orbit shifts and the glass's ε∞, which are VASP's.", "check_against_measurements": {"summary": "This method failed its check, against 20 barriers for holes by photoemission on MoS₂ and WS₂ of one or more layers. A change of insulator was 1.31 eV off (root mean square), where 0.5 was allowed and predicting no change gives 1.28. The values were 1.0 eV off, and the worst, one each of TiO₂ and ZnO, 2.5 eV. Three changes of channel on silica were 0.95 eV off, against 0.57. Six conduction edges by internal photoemission were from 0.4 eV too low to 1.4 eV too high. These figures are from before hydrogen was tethered to the anions in the melt. The channel's gap, which the barrier for electrons subtracts, is unchecked, as are the density, the permittivity and the bonds.", "properties": {}}, "caveats": ["The barriers rest on the dipoles of the film's faces, which the potential and the assumed amount of hydrogen set, and the standard errors leave that out. The potential feels no long-range field, and nothing keeps a film unpolarised. So a stack's barriers are for the film's middle, between faces whose own can differ by 2 eV. An insulator that is grown on a sheet may meet it quite differently, and its screening of the sheet's gap isn't included.", "A stack has a gap if r²SCAN gives it over 0.3 eV at its one k-point. The others are averaged in, and the mean is unsound if they are the majority.", "By our own rule, a cell is partly crystallised if its cations' strongest Bragg peak is over half a perfect crystal's. Glassy ones have 0.15 to 0.4 of it, and some lie between.", "The hybrid's gaps of these glasses can miss those of real films by about 2 eV either way. Silica's is 9.9 eV against a measured 8.9 (Afanas'ev and Stesmans, 2000).", "The quick quench leaves defects in some films, such as molecules of water, or silicon with under four anions."], "this_stack": {"electron_barrier_ev": -0.409, "hole_barrier_ev": 4.874, "r2scan_gap_at_one_k_point_ev": 0.692}, "mean_of_all_stacks": {"electron_barrier_ev": -0.117, "hole_barrier_ev": 4.583, "percent_with_a_gap": 100.0}, "partly_crystallised": false, "strongest_bragg_peak_of_the_cations": 0.247, "closest_pair_across_without_hydrogen": {"atoms": "Se–O", "angstrom": 2.97}, "hydrogens_on_no_anion": 0, "oxygens_with_two_or_more_hydrogens": 3, "quench_ps": 13.8, "structure_from_learned_potential": {"lattice_angstrom": [[11.424, 0.0, 0.0], [-5.712, 9.894, 0.0], [0.0, 0.0, 27.981]], "sites_fractional": [["W", 0.1746, 0.6583, 0.0574], ["Se", 0.8401, 0.3253, 0.9985], ["Se", 0.84, 0.324, 0.1176], ["W", 0.3415, 0.9912, 0.0568], ["Se", 0.0067, 0.6564, 0.9981], ["Se", 0.0086, 0.6597, 0.117], ["W", 0.1737, 0.1582, 0.057], ["Se", 0.8394, 0.8239, 0.9976], ["Se", 0.8415, 0.8257, 0.1164], ["W", 0.3406, 0.4919, 0.0575], ["Se", 0.0069, 0.1588, 0.9977], ["Se", 0.0065, 0.1581, 0.116], ["W", 0.5068, 0.8244, 0.0572], ["Se", 0.1742, 0.4916, 0.9979], ["Se", 0.1738, 0.4916, 0.117], ["W", 0.5071, 0.3245, 0.0582], ["Se", 0.1744, 0.9917, 0.9973], ["Se", 0.1744, 0.9901, 0.1151], ["W", 0.6736, 0.658, 0.0575], ["Se", 0.3421, 0.3256, 0.9981], ["Se", 0.3391, 0.3241, 0.1169], ["W", 0.8398, 0.9915, 0.0569], ["Se", 0.5076, 0.6579, 0.9978], ["Se", 0.5071, 0.6582, 0.1169], ["W", 0.6734, 0.1585, 0.0576], ["Se", 0.3411, 0.8243, 0.9974], ["Se", 0.3409, 0.8254, 0.1168], ["W", 0.8413, 0.4911, 0.0585], ["Se", 0.508, 0.1596, 0.9982], ["Se", 0.5064, 0.1573, 0.1173], ["W", 0.0073, 0.8242, 0.0567], ["Se", 0.675, 0.4903, 0.9994], ["Se", 0.6739, 0.4923, 0.1174], ["W", 0.0068, 0.3255, 0.0574], ["Se", 0.6733, 0.9924, 0.9978], ["Se", 0.6736, 0.9914, 0.1166], ["O", 0.3566, 0.7855, 0.5859], ["O", 0.1333, 0.1, 0.1994], ["O", 0.3985, 0.5445, 0.5861], ["Nb", 0.9223, 0.7227, 0.5923], ["Nb", 0.5772, 0.8595, 0.8213], ["Nb", 0.7845, 0.8806, 0.5533], ["O", 0.6121, 0.7547, 0.3208], ["O", 0.0825, 0.1807, 0.5863], ["O", 0.5162, 0.715, 0.4222], ["O", 0.2787, 0.5147, 0.2558], ["O", 0.1539, 0.9991, 0.2997], ["O", 0.9675, 0.4107, 0.6768], ["Ge", 0.2799, 0.7598, 0.3835], ["Nb", 0.0713, 0.0771, 0.346], ["Nb", 0.3419, 0.9451, 0.5914], ["O", 0.0263, 0.0797, 0.7818], ["O", 0.0778, 0.3394, 0.5056], ["Ge", 0.8848, 0.1506, 0.408], ["Ge", 0.7609, 0.7285, 0.7705], ["O", 0.6144, 0.3635, 0.5819], ["Nb", 0.0849, 0.4655, 0.4531], ["O", 0.8462, 0.0612, 0.5443], ["Nb", 0.035, 0.1629, 0.5174], ["O", 0.6472, 0.6009, 0.6199], ["O", 0.41, 0.3442, 0.6327], ["O", 0.7423, 0.8376, 0.4778], ["Nb", 0.4115, 0.7546, 0.7191], ["Ge", 0.9461, 0.4324, 0.7376], ["O", 0.92, 0.8006, 0.7984], ["O", 0.0876, 0.5374, 0.3137], ["O", 0.9737, 0.902, 0.3777], ["O", 0.3509, 0.6866, 0.3457], ["Nb", 0.5337, 0.621, 0.3593], ["Nb", 0.496, 0.321, 0.4623], ["Ge", 0.4128, 0.5644, 0.4652], ["Ge", 0.0485, 0.2193, 0.7475], ["O", 0.2581, 0.8916, 0.6507], ["O", 0.9832, 0.9479, 0.5223], ["O", 0.9526, 0.1085, 0.4554], ["O", 0.6938, 0.6341, 0.4019], ["O", 0.3229, 0.924, 0.5135], ["O", 0.1992, 0.825, 0.3469], ["O", 0.6164, 0.5392, 0.9004], ["Nb", 0.2445, 0.1321, 0.2455], ["O", 0.7892, 0.7009, 0.5399], ["O", 0.9802, 0.3183, 0.7696], ["O", 0.5196, 0.1419, 0.7865], ["O", 0.1976, 0.3823, 0.6566], ["Ge", 0.1283, 0.4882, 0.6497], ["O", 0.3553, 0.6554, 0.5025], ["O", 0.5461, 0.5927, 0.5054], ["O", 0.6512, 0.5673, 0.7969], ["O", 0.8174, 0.4692, 0.3102], ["O", 0.7789, 0.3861, 0.7531], ["O", 0.6261, 0.35, 0.3982], ["O", 0.6713, 0.1827, 0.9106], ["O", 0.6503, 0.3621, 0.2201], ["Nb", 0.4496, 0.0109, 0.4674], ["O", 0.2184, 0.9816, 0.8043], ["Ge", 0.6399, 0.8839, 0.4461], ["O", 0.604, 0.5136, 0.3234], ["Nb", 0.1203, 0.763, 0.6979], ["Ge", 0.3048, 0.3905, 0.2839], ["Ge", 0.0635, 0.9489, 0.7779], ["O", 0.5751, 0.1921, 0.5013], ["O", 0.1554, 0.8997, 0.4474], ["O", 0.4674, 0.3119, 0.7406], ["O", 0.1514, 0.6396, 0.4199], ["O", 0.9385, 0.3255, 0.419], ["O", 0.4097, 0.8972, 0.4127], ["O", 0.0344, 0.6102, 0.7425], ["O", 0.8939, 0.9421, 0.287], ["Ge", 0.4268, 0.6952, 0.5598], ["O", 0.4689, 0.5283, 0.6996], ["Nb", 0.7297, 0.6413, 0.4758], ["Ge", 0.6363, 0.2342, 0.5607], ["Nb", 0.7219, 0.4989, 0.3629], ["Nb", 0.353, 0.3401, 0.7021], ["O", 0.5528, 0.7758, 0.6758], ["O", 0.9391, 0.6464, 0.3717], ["Ge", 0.2546, 0.6271, 0.2912], ["Ge", 0.9823, 0.6067, 0.3132], ["Nb", 0.5002, 0.4453, 0.5822], ["O", 0.9978, 0.513, 0.5007], ["O", 0.3018, 0.999, 0.2394], ["O", 0.1976, 0.165, 0.3863], ["O", 0.4063, 0.8798, 0.8408], ["O", 0.4037, 0.138, 0.4402], ["O", 0.6962, 0.834, 0.7796], ["Ge", 0.0161, 0.8004, 0.4097], ["O", 0.028, 0.7374, 0.272], ["O", 0.4508, 0.4412, 0.4318], ["O", 0.8691, 0.5429, 0.5788], ["O", 0.9089, 0.71, 0.457], ["O", 0.3935, 0.6502, 0.7661], ["O", 0.9488, 0.147, 0.3529], ["O", 0.4312, 0.3353, 0.522], ["O", 0.0825, 0.8071, 0.5611], ["O", 0.3928, 0.4078, 0.8353], ["O", 0.2878, 0.8358, 0.7403], ["Ge", 0.5435, 0.555, 0.8482], ["O", 0.0813, 0.8918, 0.7214], ["O", 0.2504, 0.4757, 0.4373], ["O", 0.2667, 0.0503, 0.5687], ["O", 0.5263, 0.0823, 0.5932], ["O", 0.0918, 0.4945, 0.5899], ["O", 0.8694, 0.8612, 0.6088], ["Nb", 0.1553, 0.9753, 0.5109], ["Ge", 0.2035, 0.8671, 0.2817], ["O", 0.1912, 0.1503, 0.4958], ["O", 0.1646, 0.2247, 0.2904], ["Nb", 0.3757, 0.9627, 0.7919], ["O", 0.7144, 0.0149, 0.4038], ["O", 0.3669, 0.4671, 0.3384], ["Ge", 0.1005, 0.1996, 0.6464], ["O", 0.2336, 0.6466, 0.6781], ["O", 0.5753, 0.9532, 0.4865], ["O", 0.3862, 0.3278, 0.2467], ["Ge", 0.9416, 0.4507, 0.5585], ["O", 0.5353, 0.7009, 0.8579], ["O", 0.7569, 0.7014, 0.7087], ["O", 0.9736, 0.1547, 0.6905], ["O", 0.212, 0.1637, 0.6776], ["O", 0.6908, 0.9975, 0.8538], ["O", 0.282, 0.7703, 0.2608], ["O", 0.2254, 0.331, 0.7493], ["O", 0.9821, 0.6948, 0.6535], ["O", 0.6812, 0.4615, 0.4806], ["O", 0.8091, 0.282, 0.5626], ["Nb", 0.6141, 0.3342, 0.7846], ["O", 0.6352, 0.3564, 0.846], ["Ge", 0.6144, 0.6604, 0.6727], ["O", 0.6028, 0.8097, 0.5676], ["O", 0.5212, 0.9189, 0.7586], ["H", 0.7113, 0.3953, 0.247], ["H", 0.5731, 0.3687, 0.2302], ["H", 0.9058, 0.8684, 0.2763], ["H", 0.8015, 0.9001, 0.2986], ["H", 0.638, 0.4683, 0.8944], ["H", 0.66, 0.2421, 0.8888], ["H", 0.3422, 0.4162, 0.809], ["H", 0.6858, 0.1216, 0.8905]]}, "structure_after_r2scan": {"lattice_angstrom": [[11.424, 0.0, 0.0], [-5.712, 9.894, 0.0], [0.0, 0.0, 27.981]], "sites_fractional": [["W", 0.1244, 0.59, 0.0586], ["Se", 0.791, 0.2569, 0.9984], ["Se", 0.7906, 0.2561, 0.118], ["W", 0.2904, 0.9233, 0.0587], ["Se", 0.9578, 0.5897, 0.9988], ["Se", 0.9575, 0.5904, 0.1181], ["W", 0.1233, 0.0894, 0.0584], ["Se", 0.7902, 0.7561, 0.9981], ["Se", 0.7903, 0.7569, 0.1176], ["W", 0.2914, 0.4235, 0.0588], ["Se", 0.9576, 0.0903, 0.9982], ["Se", 0.9553, 0.089, 0.1173], ["W", 0.4571, 0.7564, 0.0583], ["Se", 0.1252, 0.4238, 0.9989], ["Se", 0.124, 0.4227, 0.1183], ["W", 0.4583, 0.2557, 0.0584], ["Se", 0.1241, 0.9233, 0.9986], ["Se", 0.1224, 0.9225, 0.1179], ["W", 0.6238, 0.5898, 0.0581], ["Se", 0.2912, 0.2567, 0.999], ["Se", 0.2921, 0.2552, 0.1177], ["W", 0.79, 0.9231, 0.0576], ["Se", 0.4569, 0.5895, 0.9986], ["Se", 0.4581, 0.5905, 0.1182], ["W", 0.6239, 0.0901, 0.0579], ["Se", 0.2904, 0.7567, 0.9988], ["Se", 0.2909, 0.7569, 0.1184], ["W", 0.7913, 0.4231, 0.0585], ["Se", 0.4562, 0.089, 0.9986], ["Se", 0.4584, 0.0897, 0.1181], ["W", 0.9568, 0.7565, 0.0581], ["Se", 0.6244, 0.4221, 0.9991], ["Se", 0.6245, 0.4237, 0.1179], ["W", 0.9574, 0.2568, 0.0581], ["Se", 0.6229, 0.9231, 0.9981], ["Se", 0.6243, 0.9235, 0.1176], ["O", 0.3689, 0.8099, 0.5879], ["O", 0.1164, 0.1243, 0.2048], ["O", 0.4105, 0.5703, 0.5869], ["Nb", 0.9318, 0.7424, 0.5932], ["Nb", 0.5529, 0.8259, 0.8265], ["Nb", 0.7937, 0.8976, 0.552], ["O", 0.6209, 0.7846, 0.323], ["O", 0.0865, 0.1993, 0.5884], ["O", 0.528, 0.7357, 0.4232], ["O", 0.2896, 0.5598, 0.2551], ["O", 0.2079, 0.0438, 0.2958], ["O", 0.98, 0.4277, 0.6765], ["Ge", 0.2828, 0.7767, 0.3908], ["Nb", 0.1113, 0.1129, 0.3439], ["Nb", 0.3576, 0.9717, 0.5951], ["O", 0.0484, 0.1041, 0.7861], ["O", 0.0886, 0.357, 0.509], ["Ge", 0.9058, 0.1669, 0.4072], ["Ge", 0.7721, 0.7429, 0.7697], ["O", 0.631, 0.3923, 0.5804], ["Nb", 0.0937, 0.4761, 0.4559], ["O", 0.8547, 0.0773, 0.5441], ["Nb", 0.0468, 0.1799, 0.5194], ["O", 0.6643, 0.6276, 0.6179], ["O", 0.4251, 0.3739, 0.6275], ["O", 0.7535, 0.8555, 0.4768], ["Nb", 0.4218, 0.7765, 0.7192], ["Ge", 0.9595, 0.4461, 0.7377], ["O", 0.9271, 0.8223, 0.8003], ["O", 0.096, 0.5745, 0.3106], ["O", 0.0095, 0.9392, 0.3756], ["O", 0.3523, 0.7111, 0.3494], ["Nb", 0.5426, 0.6454, 0.3587], ["Nb", 0.5167, 0.3472, 0.459], ["Ge", 0.4307, 0.5881, 0.4672], ["Ge", 0.0821, 0.2447, 0.7496], ["O", 0.2741, 0.9147, 0.654], ["O", 0.9944, 0.9686, 0.5225], ["O", 0.9702, 0.1278, 0.4566], ["O", 0.7044, 0.6552, 0.3993], ["O", 0.3427, 0.9542, 0.5171], ["O", 0.1863, 0.8389, 0.3639], ["O", 0.6474, 0.5536, 0.8988], ["Nb", 0.2624, 0.173, 0.2347], ["O", 0.8102, 0.7235, 0.5368], ["O", 0.0196, 0.3512, 0.7694], ["O", 0.526, 0.1499, 0.7936], ["O", 0.2128, 0.4054, 0.659], ["Ge", 0.1425, 0.5092, 0.6505], ["O", 0.3772, 0.6865, 0.5027], ["O", 0.5624, 0.6112, 0.5075], ["O", 0.6792, 0.5756, 0.794], ["O", 0.8233, 0.4971, 0.3023], ["O", 0.7885, 0.3832, 0.7515], ["O", 0.6389, 0.3769, 0.3947], ["O", 0.5936, 0.1294, 0.8976], ["O", 0.578, 0.2993, 0.237], ["Nb", 0.4652, 0.036, 0.4693], ["O", 0.2256, 0.9885, 0.809], ["Ge", 0.6527, 0.9054, 0.445], ["O", 0.6102, 0.5408, 0.3198], ["Nb", 0.1316, 0.7823, 0.7005], ["Ge", 0.3181, 0.4299, 0.2774], ["Ge", 0.0763, 0.9671, 0.7818], ["O", 0.5928, 0.2171, 0.5024], ["O", 0.1712, 0.9287, 0.4521], ["O", 0.4963, 0.3081, 0.729], ["O", 0.1577, 0.6507, 0.4264], ["O", 0.9512, 0.3387, 0.4194], ["O", 0.4214, 0.9123, 0.4174], ["O", 0.0405, 0.625, 0.7425], ["O", 0.9261, 0.9836, 0.2851], ["Ge", 0.4387, 0.7209, 0.5611], ["O", 0.4994, 0.5395, 0.7017], ["Nb", 0.7584, 0.6704, 0.4713], ["Ge", 0.6498, 0.2587, 0.5621], ["Nb", 0.73, 0.5233, 0.357], ["Nb", 0.3831, 0.3504, 0.6989], ["O", 0.5586, 0.7867, 0.6759], ["O", 0.936, 0.6725, 0.3642], ["Ge", 0.2666, 0.667, 0.2933], ["Ge", 0.9867, 0.6377, 0.3076], ["Nb", 0.5182, 0.4757, 0.577], ["O", 0.0018, 0.5237, 0.502], ["O", 0.2862, 0.0179, 0.2174], ["O", 0.2322, 0.1978, 0.3862], ["O", 0.3947, 0.8617, 0.8432], ["O", 0.4266, 0.1621, 0.4385], ["O", 0.6801, 0.8211, 0.7813], ["Ge", 0.0532, 0.8309, 0.403], ["O", 0.0402, 0.7719, 0.2668], ["O", 0.4671, 0.4666, 0.4309], ["O", 0.8832, 0.5629, 0.581], ["O", 0.9312, 0.7344, 0.4495], ["O", 0.3862, 0.6537, 0.7607], ["O", 0.9802, 0.172, 0.3538], ["O", 0.4498, 0.3557, 0.5188], ["O", 0.092, 0.8274, 0.5616], ["O", 0.4557, 0.3741, 0.8245], ["O", 0.298, 0.8565, 0.7426], ["Ge", 0.5681, 0.5427, 0.8454], ["O", 0.0929, 0.9113, 0.7248], ["O", 0.2642, 0.4931, 0.4424], ["O", 0.2781, 0.071, 0.5732], ["O", 0.5417, 0.111, 0.5964], ["O", 0.1067, 0.5163, 0.5905], ["O", 0.8793, 0.8799, 0.6079], ["Nb", 0.1682, 0.9957, 0.5138], ["Ge", 0.2116, 0.906, 0.2648], ["O", 0.2071, 0.1741, 0.5009], ["O", 0.1958, 0.2573, 0.2894], ["Nb", 0.3838, 0.9699, 0.7983], ["O", 0.7365, 0.0304, 0.4013], ["O", 0.3768, 0.4992, 0.3338], ["Ge", 0.1199, 0.2241, 0.6477], ["O", 0.2419, 0.6694, 0.6782], ["O", 0.6007, 0.9867, 0.4851], ["O", 0.3855, 0.376, 0.2321], ["Ge", 0.954, 0.4689, 0.5606], ["O", 0.4995, 0.6463, 0.85], ["O", 0.7771, 0.7321, 0.7073], ["O", 0.0, 0.1742, 0.6944], ["O", 0.2348, 0.1827, 0.6724], ["O", 0.6647, 0.9371, 0.8669], ["O", 0.3078, 0.825, 0.2695], ["O", 0.2607, 0.3375, 0.7506], ["O", 0.9992, 0.7228, 0.6539], ["O", 0.7025, 0.4892, 0.4776], ["O", 0.8206, 0.3011, 0.5665], ["Nb", 0.6303, 0.3416, 0.7874], ["O", 0.69, 0.3776, 0.8454], ["Ge", 0.6291, 0.6788, 0.6725], ["O", 0.6149, 0.8357, 0.5676], ["O", 0.5255, 0.924, 0.7654], ["H", 0.6636, 0.3167, 0.2498], ["H", 0.5865, 0.3876, 0.2349], ["H", 0.9262, 0.9197, 0.2627], ["H", 0.8351, 0.9436, 0.2977], ["H", 0.6848, 0.4934, 0.8975], ["H", 0.6529, 0.222, 0.8881], ["H", 0.3811, 0.3674, 0.8047], ["H", 0.6459, 0.0844, 0.894]]}, "definitions": "The barrier for holes is the channel's valence edge less the insulator's, and that for electrons is the insulator's conduction edge less the channel's. By our own rule, the glass's valence edge passes over one filled level for every 20 anions, which in oxides usually puts it 0.2 to 0.7 eV under the highest, and with nitrogen can put it further. Its conduction edge passes over up to as many empty levels that are spread over fewer than ten atoms.", "run_times": ["r²SCAN and HSE06 on the channel in our DFT code, 2 runs (3 to 12 atoms): 24 to 45 s each on 16 vCPUs (AMD EPYC, Intel Xeon).", "melt, quench and vibrations of the glass with PET-MAD, 6 runs (104 atoms): 2,745 to 3,048 s each on 4 vCPUs (AMD EPYC).", "r²SCAN relaxation of the glass in our DFT code, 6 runs (104 atoms): 294 to 513 s each on 16 vCPUs (AMD EPYC, Intel Xeon).", "levels of the glass in our DFT code, once with HSE06 and twice with dielectric-dependent PBE0, 6 runs (104 atoms): 344 to 801 s each on 16 vCPUs (AMD EPYC).", "melt and quench of the film with PET-MAD, 16 runs (142 atoms): 1,594 to 2,829 s each on 4 vCPUs (AMD EPYC).", "relaxation of the sheet on the film with PET-MAD and D3, 16 runs (178 atoms): 374 to 733 s each on 4 vCPUs (AMD EPYC).", "r²SCAN+rVV10 relaxation of the stack in our DFT code, 16 runs (178 atoms): 95 to 278 s each on 16 vCPUs (AMD EPYC, Intel Xeon)."]}